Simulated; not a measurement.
{"conductor": "HfSi2 (C49)", "space_group": "Cmcm (63)", "shape": "a free-standing wire along [001]", "atoms_in_the_bare_cut's_repeat": "Hf10Si20", "nominal_diameter_nm_at_r²SCAN's_lattice": 1.3, "series": ["The wires of HfSi2 (C49) along [001]", "Conductors' bare wires of about 1.25 nm in diameter"], "about": "The ballistic conductance counts the channels that are open along the current, with the atoms at rest. It's the most that this perfect periodic structure could pass, with ideal contacts, and isn't a resistivity: a real line conducts far less once it's longer than a mean free path, and roughness can scatter its surface's states most.", "method": "Plane-wave PAW DFT in VASP, in r²SCAN, PBEsol, RPBE and PBEsol+SOC, at 450 eV, with the datasets Si and Hf_pv, about 11 Å of vacuum and no dipole correction. The structure is r²SCAN's, and in PBEsol and RPBE it's scaled evenly to that method's own bulk volume, without being relaxed again. PBEsol+SOC adds spin–orbit coupling to PBEsol's converged potential, without further self-consistency. The self-consistent run, which gives the work function, has a Gaussian smearing of 0.06 eV, and k-points that span 60 Å or more. In its fixed potential we took the bands and their slopes at 54 k-points in r²SCAN, on a mesh that is 3 times as fine near the Fermi level. Our own script then continued each level linearly across its cell of that mesh, found the chemical potential at 300 K, and averaged the number of open channels over the electrons' energies. The bulk's values are calculated likewise, along the same direction. The nominal diameter and cross-section are those of a cylinder that holds the conductor's atoms at the bulk's mean volume for an atom. The excess energy is at 0 K, over as much of the bulk crystal as its atoms make. 1 fΩ m² is 10⁻¹⁵ Ω m², and one quantum is 77.5 µS.", "structure_found_by": "Of the round cuts of about this diameter through the crystal, we took the one that breaks the fewest bonds for its girth and keeps near the formula, by a count of bonds and not by DFT. It keeps r²SCAN's bulk lattice along its axis, in the shortest repeat. PBEsol relaxed all its atoms, both as cut and from a shaken start with no symmetry. The shaken one ended no lower, to within 9 meV, so r²SCAN then relaxed the other. Longer repeats and other packings weren't searched, so it needn't be the lowest form, and a real wire might reconstruct or break up. r²SCAN's relaxation has 0.1 eV of smearing, and k-points that span 80 Å or more. With those it also tried a start with parallel moments and one with mixed signs. No moment of 0.1 μB stayed that lowers the cell by 3 meV, so the final runs start with no spin. r²SCAN was also searched again with its final run's settings, from parallel and mixed moments, and the lowest settled state is taken if it's over 3 meV lower, in that method alone and with no further relaxation.", "tests": "Our sums gave free electrons' exact conductance within 1% in one, two and three dimensions, but they can miscount at a node or a small gap, usually upwards, unless the mesh there is very fine. Several metals' bulk conductances are within about 1% of those that a second code, our DFT code, gave by another method, and CoSi's and CuAl2's within 3%. A finer mesh moved most tested bulks' by at most about 1%. In six wires, of Cu, Ru, Mo, NiAl, CoSi and NbAs, a cutoff of 600 eV, 5 Å more vacuum or denser k-points in the self-consistent run moved r²SCAN's conductance by at most 1.3%, its excess energy by 0.2% and its work function by 0.09 eV (2%). Two other settings matter more. ", "lab_check": "The conductance hasn't been checked against measurements. The work functions missed our check, on 24 clean faces of ten elements, in films of 1.5 nm or more, against Derry, Kern and Worth's recommended values (as arXiv:1902.07811 quotes them). On average r²SCAN's were 0.28 eV (5.9%) off, PBEsol's 0.20 eV (4.2%) and RPBE's 0.41 eV (8.7%), mostly too low, where our mark was 5%. Their changes between faces were 38 to 43% off, against a mark of 35%, though about 89% had the right sign.", "results": {"r²SCAN": {"ballistic_conductance_along": {"[001]": {"in_quanta_of_2e2_over_h": 5.94, "per_area_of_the_cross_section_per_fOhm_m2": 0.345, "the_bulk's_per_fOhm_m2": 0.417, "over_the_bulk's": 0.826, "quanta_with_the_chemical_potential_shifted_by_eV": {"-0.2": 4.95, "-0.1": 4.29, "+0.1": 5.94, "+0.2": 8.03}, "conductivity_over_the_bulk's_if_all_states_had_one_lifetime": 0.432}}, "density_of_states_at_the_chemical_potential_per_eV_and_atom_of_the_conductor": 0.391, "the_bulk's_density_of_states": 0.216, "work_function_eV": 3.78, "excess_energy_eV_per_atom": 0.578, "excess_energy_per_nominal_surface_J_m2": 1.87}, "PBEsol": {"lengths_scaled_by": 0.9942, "ballistic_conductance_along": {"[001]": {"in_quanta_of_2e2_over_h": 6.14, "per_area_of_the_cross_section_per_fOhm_m2": 0.361, "the_bulk's_per_fOhm_m2": 0.422, "over_the_bulk's": 0.855, "quanta_with_the_chemical_potential_shifted_by_eV": {"-0.2": 4.97, "-0.1": 4.73, "+0.1": 6.24, "+0.2": 8.83}, "conductivity_over_the_bulk's_if_all_states_had_one_lifetime": 0.472}}, "density_of_states_at_the_chemical_potential_per_eV_and_atom_of_the_conductor": 0.385, "the_bulk's_density_of_states": 0.227, "work_function_eV": 3.86, "excess_energy_eV_per_atom": 0.624, "excess_energy_per_nominal_surface_J_m2": 2.04}, "RPBE": {"lengths_scaled_by": 1.0101, "ballistic_conductance_along": {"[001]": {"in_quanta_of_2e2_over_h": 6.13, "per_area_of_the_cross_section_per_fOhm_m2": 0.349, "the_bulk's_per_fOhm_m2": 0.429, "over_the_bulk's": 0.814, "quanta_with_the_chemical_potential_shifted_by_eV": {"-0.2": 5.4, "-0.1": 4.71, "+0.1": 5.89, "+0.2": 8.16}, "conductivity_over_the_bulk's_if_all_states_had_one_lifetime": 0.441}}, "density_of_states_at_the_chemical_potential_per_eV_and_atom_of_the_conductor": 0.406, "the_bulk's_density_of_states": 0.244, "work_function_eV": 3.69, "excess_energy_eV_per_atom": 0.501, "excess_energy_per_nominal_surface_J_m2": 1.58}, "PBEsol+SOC": {"lengths_scaled_by": 0.9942, "ballistic_conductance_along": {"[001]": {"in_quanta_of_2e2_over_h": 5.75, "per_area_of_the_cross_section_per_fOhm_m2": 0.338, "the_bulk's_per_fOhm_m2": 0.416, "over_the_bulk's": 0.812, "quanta_with_the_chemical_potential_shifted_by_eV": {"-0.2": 4.58, "-0.1": 4.15, "+0.1": 6.26, "+0.2": 7.15}, "conductivity_over_the_bulk's_if_all_states_had_one_lifetime": 0.404}}, "density_of_states_at_the_chemical_potential_per_eV_and_atom_of_the_conductor": 0.4, "the_bulk's_density_of_states": 0.231}}, "agreement_on_the_conductance_per_area": {"[001]": {"range_across_methods_as_percent_of_their_mean": 7, "it_is": "below the bulk's in every method"}}, "inside_the_wire": {"about": "In r²SCAN. The shares of the conductance along [001] weigh each state by its projections on the atoms' spheres, which favour d orbitals.", "a_bond_joins_atoms_of_the_ideal_cut_within_A": 3.23, "percent_of_the_bulk's_bonds_lost": 18, "mean_change_in_a_bond's_length_percent": -0.9, "widest_distance_across_between_nuclei_A": 12.4, "percent_of_atoms_that_lost_a_bond": 67, "percent_of_the_conductance_on_those": 81}, "structure_in_r²SCAN": {"repeat_A": [[3.6376, 0.0, 0.0]], "currents'_directions": {"[001]": [1.0, 0.0, 0.0]}, "atoms_A": [["Si", 0.909, 5.95, 9.099], ["Si", 2.728, 5.95, 12.001], ["Hf", 0.909, 4.144, 11.256], ["Si", 2.728, 4.175, 9.149], ["Hf", 0.909, 7.756, 11.256], ["Si", 2.728, 7.725, 9.149], ["Si", 0.909, 5.95, 13.606], ["Hf", 2.728, 5.95, 6.975], ["Si", 0.909, 2.309, 9.118], ["Si", 2.728, 2.26, 12.016], ["Si", 0.909, 9.591, 9.118], ["Hf", 2.728, 4.075, 14.139], ["Si", 2.729, 9.64, 12.016], ["Si", 0.909, 4.088, 6.093], ["Hf", 2.728, 7.825, 14.139], ["Si", 0.909, 7.812, 6.093], ["Si", 0.909, 2.036, 13.504], ["Hf", 2.728, 2.459, 7.108], ["Si", 0.909, 9.863, 13.504], ["Hf", 2.728, 9.441, 7.108], ["Hf", 0.909, 0.636, 11.081], ["Si", 2.728, 0.584, 9.05], ["Si", 2.728, 3.959, 4.621], ["Hf", 0.909, 11.265, 11.081], ["Si", 2.728, 11.316, 9.051], ["Si", 2.728, 7.941, 4.621], ["Si", 2.728, 5.95, 16.105], ["Si", 0.909, 4.455, 16.459], ["Hf", 0.909, 5.95, 4.199], ["Si", 0.909, 7.445, 16.459]]}, "run_times": ["r²SCAN relaxation of a bulk crystal, in VASP, 2 runs (6 atoms): 126 to 372 s each on 16 vCPUs (AMD EPYC, Intel Xeon).", "r²SCAN bands of a bulk crystal, in VASP (6 atoms): 3,902 s on 32 vCPUs (Intel Xeon).", "PBEsol relaxation of a bulk crystal, in VASP, 2 runs (6 atoms): 68 to 197 s each on 16 vCPUs (Intel Xeon).", "PBEsol bands of a bulk crystal, in VASP (6 atoms): 1,772 s on 32 vCPUs (Intel Xeon).", "RPBE relaxation of a bulk crystal, in VASP, 2 runs (6 atoms): 61 to 312 s each on 16 vCPUs (AMD EPYC).", "RPBE bands of a bulk crystal, in VASP (6 atoms): 1,816 s on 32 vCPUs (AMD EPYC).", "PBEsol bands with spin–orbit coupling of a bulk crystal, in VASP (6 atoms): 18,335 s on 32 vCPUs (AMD EPYC).", "PBEsol relaxation of a wire, in VASP, 2 runs (30 atoms): 879 to 1,401 s each on 32 vCPUs (AMD EPYC).", "r²SCAN relaxation of a wire, in VASP (30 atoms): 2,323 s on 32 vCPUs (AMD EPYC).", "r²SCAN single point of a wire, in VASP, 4 runs (30 atoms): 1,144 to 1,900 s each on 32 vCPUs (AMD EPYC).", "r²SCAN bands of a wire, in VASP (30 atoms): 2,400 s on 32 vCPUs (AMD EPYC).", "r²SCAN single point of a bulk crystal, in VASP (6 atoms): 480 s on 16 vCPUs (AMD EPYC).", "PBEsol bands of a wire, in VASP (30 atoms): 925 s on 32 vCPUs (Intel Xeon).", "PBEsol single point of a bulk crystal, in VASP (6 atoms): 273 s on 16 vCPUs (AMD EPYC).", "RPBE bands of a wire, in VASP (30 atoms): 1,093 s on 32 vCPUs (AMD EPYC).", "RPBE single point of a bulk crystal, in VASP (6 atoms): 220 s on 16 vCPUs (Intel Xeon).", "PBEsol bands with spin–orbit coupling of a wire, in VASP (30 atoms): 4,094 s on 32 vCPUs (Intel Xeon)."]}